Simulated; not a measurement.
{"film": "Mo5Si3", "face": "Mo₅Si₃(110)", "precursor": "MoCl4", "co_reactants": ["Si3H8"], "about": "A calculated cycle of thermal atomic layer deposition (ALD), in growth on one face of the film itself, so it says nothing of nucleation on another material. Its values are calculated, and use a measurement only where they say so. The precursor and the process may never have been tried, and volatility wasn't calculated. * marks an adsorbed species, (g) a gas and (s) a solid. Formulas show which atoms are joined, and no multiple bonds.", "caveat": "In rev-vdW-DF2's tests of this slab with Cl, CO and an adatom, a finer k-mesh than the energies' moved an energy of adsorption by up to 0.01 eV (0.7%), a wider cell (where the site was the same) by 0.010 eV (0.5%), and more held layers by 0.11 eV (5.8%), where the percentages are of those energies' mean size.", "series": ["Thermal ALD on Mo₅Si₃(110) with Si3H8, in which the metal's precursor changes", "Thermal ALD on Mo₅Si₃(110) from MoCl4, in which the co-reactant changes", "Thermal ALD from MoCl4 and Si3H8, in which the film or its face changes"], "conditions": "MoCl4 at 10 Pa for 2 s, then Si3H8 at 100 Pa for 10 s, each followed by 5 s in vacuum. Single MoCl4 units are in equilibrium with larger molecules, which are taken to land as such units with no barrier.", "method": {"slab": "The slab was cut from the crystal at rev-vdW-DF2's lattice (a = 9.661, c = 4.905 Å), and is 6.8 Å thick, with its lowest 39% of atoms held and Si outermost. In rev-vdW-DF2 it had the lowest surface energy of 18 endings of 3 low-index faces that aren't polar, each in its smallest cell, at chemical potentials midway between those of the film's equilibria with its two neighbouring solids.", "dft": "Plane-wave PAW DFT in our DFT code. Each adsorbed fragment and each step was calculated alone on a slab about 11 to 14 Å wide. Learned potentials proposed poses and paths, and rev-vdW-DF2 gave the structures and the adsorbates' harmonic vibrations. r²SCAN+rVV10, optB88-vdW and RPBE are single points on those. optB88-vdW is close kin to rev-vdW-DF2, so their agreement shows little. RPBE has no dispersion, and can leave a molecule unbound on those structures, which acts as a false barrier to its landing, so its kinetics means little for bulky precursors.", "network": "The steps were listed by rule: the loss of each ligand, the scissions of small fragments, chosen transfers of H and of ligands, and the ways to volatile products. A step outside that list may be faster. A metal complex or silane that any of our cycles doses is taken only in the pose in which it lands, even where a step makes it on the face. Some have a form that is lower by 0.2 to about 2 eV, so such a step can be far too slow.", "rates": "Harmonic transition-state theory, on the adsorbates' own modes less a saddle's lowest, with those under 50 cm⁻¹ raised to that, and ideal gases with their full entropy. There's no tunnelling, and equivalent paths count once. Diffusion and a molecule's landing in its adsorbed state are assumed to have no barrier. An atom joins or leaves a solid, with no barrier, as a bare adatom. On a flat face a lone one usually lies well above the solid, so the last ligand may leave more easily at a real step or island. A metal atom can also do so with one of the face's O, as at a kink, and in a further run with one halogen. Either can give etching, which may or may not be real. Where DFT's layers of a compound film's own elements, or of Al or Zn, gather into islands, atoms also pass straight between those and the solids, which can speed etching as well as growth, though a step's values are a lone adatom's. Other atoms first have to leave theirs.", "simulation": "Our own mean-field rate equations, with 15 sites a nm² and nothing fitted to measurements, ran from the clean face for up to 100 cycles. Residues can go on building up for thousands, so even a growth that isn't marked as still changing may later fall, or stop. By-products never return, one with a metal, Si or B but no C or H leaves no faster than its vapour pressure in that functional allows (where it isn't also a reactant, and the calculated solids and 100 Pa of O2 can make it up; RPBE's is often many powers of ten above the others', and can give false etching), and the face keeps its structure. In a cycle, residues stay on top and block the face, and a solid that their chemical potentials favour is only noted. The precursor was also run by itself, on the steps that all its cycles on this face share, and once more with its metal's carbides, nitrides, oxides and phosphides free to grow and one atomic layer of the film within reach. Any carbon of its own can also become graphite, with no barrier, in a third such run, and in no other. In those three its own O, and its N except on a nitride, are crowded as its other fragments are. No other solid has a surface of its own, so the model can miss the growth of an oxide that ends a real window. The cycles ended sooner only where they repeated exactly, or were very slow to integrate. Any others are marked as still changing if their deposit varied by over 5% plus 0.005 atoms a nm² in the last 30, unless they swing. A swing's mean can depend on the time steps. The metal and each calculated compound of the film's two elements can grow, with no barrier to nucleation or to mixing, though a bare metal atom reaches a compound only through its pure solid, and one atomic layer of the earlier film can react in each cycle, or in the whole of a reactant's run by itself. Many windows rest on that depth. Si or B that nothing takes up stays adsorbed, so its dose limits itself by assumption. Bare foreign adatoms that are under 1e-20 a site name no solid, unless the face also holds islands of them, or bare carbon chains.", "crowding": "A fragment's binding weakens as in DFT's layers of it, or of one with the same two or more atoms other than H, and steeply beyond the densest, which a small cell can make too sharp for a large ligand. Any other, and NH3, is raised by the layer's spreading pressure times its van der Waals footprint, and if it's volatile by at most its binding. Any attraction in DFT's layers is left out, unless single atoms gather into islands. A gas with a calculated vapour pressure counts as volatile above 1e-4 Pa, a sharp switch that can itself start or stop the growth. Only this cycle's own layers lend their curves, so another cycle on this face may crowd the same fragment differently. A molecule that may lie on top of the layer takes almost no room, so one that evaporates slowly can pile up past a layer. A metal complex's saddle is raised as its reactants are, and any other by the mean of its two sides. There are no hydrogen bonds between unlike species, so NH3 and H2O are hindered too much. In 5678 of our rev-vdW-DF2 calculations of a fragment or a saddle in a layer of another, made after this rule was chosen, the mean rise was 0.52 eV, and 0.80 eV by this rule, whose mean error was 0.50 eV (77% of the rises' mean size). 40% of those layers were of O, CO, Cl or F, and 75% on pure metals. A full layer can jam, since a step's products need their whole size in it, which can give a false lack of growth. Growth can be very sensitive to those sizes: making one residue 7% smaller cut one cycle's a hundredfold, and giving fragments that differ only in H their own sizes, in place of one, moved some onsets by over 200 K, in several functionals alike. The model also assumes that H crowds only H, that bare metal atoms crowd only each other, that a co-reactant's own O, N, halogen, Si, B, Al or Zn species crowd only each other (but for O beside a halide or oxide precursor), and that all the rest crowd each other. In DFT's layers those groups do crowd each other. The assumption stands in for a real layer's defects and for reactions on top of it, so the groups' amounts can add up to more than a real face holds. One further run has a single group."}, "checks_against_measurements": ["This model missed our pass mark against published processes (70% of each outcome right, and temperatures within 50 K, better than guessing their median and 75% in order). So did an earlier version, whose cases guided its changes. It ran at its own doses, on flat faces, and is fitted to no case, but wasn't built blind to any. Growth counted, self-limited or not, at any temperature that the paper tried, unless one foreign solid stayed favoured. The figures are rev-vdW-DF2's. Its new cases are too few for a pass. Of 6 processes that grew the metal, it grew it in 3, but all of those are just old cases with one more dose. In 6 that grew an oxide or a nitride, it grew no metal, but nothing else either. For 7 precursors, its temperatures of decomposition were a mean 219 K from the published ones (42% of the absolute temperature; +162 K with its sign), or 120 K (23%; +40 K) if their carbon can become graphite, against 85 K for guessing their median. Many of the published ones are only upper bounds, and one is disputed. On the old cases, which are no test of the changes, it grew the metal in 19 of the 24 that did (RPBE in 4, and rev-vdW-DF2 in 2 if every adsorbate crowds every other), and wrongly in 3 of the 11 that didn't. It was off by 78 K (16%; +58 K) in 18 lowest reported temperatures of growth, against 47 K for guessing, and by 267 K (50%; +255 K) in 8 of decomposition, or 126 K (24%; +37 K) with graphite, against 86 K. Temperatures outside 50 to 650 °C count as those ends, and without graphite 9 of the 15 precursors didn't decompose below 650 °C. Most of the processes that grew the metal burn the ligands of Ru, Rh or Ir, and none confirms the model's growth from a chloride, or of a silicide or an aluminide.", "The model also missed our pass mark on published processes for Co, Cu, Ni, Pt, W and four nitrides, with no silicide or aluminide among them. They were listed beforehand, but the model was then changed after runs on closely related cycles, and a few weren't calculated. In rev-vdW-DF2 it grew the metal in 13 of 15 that did (7 if every adsorbate crowds every other, and 4 in RPBE), though two of those were only a Cu precursor's own decomposition. The count stayed at 13 until more of nitrogen's steps were added, which made it 14, but that came after these results had been seen, so the gain is no test. It grew the metal in just 2 of 12 more that had been set aside as poorer tests. It grew a conducting nitride in 2 of 10 that did, and only from 450 °C. Of 28 that gave an oxide, another nitride or nothing, it wrongly grew the conductor in 11 (4 with that crowding), and nothing in 14. With O₂ or O₃ as the only co-reactant, all 12 processes of Co, Cu, Ni and W really gave oxides, but it gave the metal in 7. It was off by a mean 122 K (23% of the absolute temperature; +89 K with its sign) in 11 lowest reported temperatures of growth, most of all on the nitrides, against 79 K for guessing their median. In 11 temperatures of decomposition, many only bounds and none on Cu or Ni, it was off by 264 K (51%; +264 K), or 135 K (26%; +84 K) with graphite, against 66 K. Those figures count as 650 °C the 2 that didn't grow below that, and the 7 that didn't decompose (1 with graphite).", "Against the tabulated enthalpies of 26 whole reactions of 12 precursors (halides, carbonyls and RuO₄), for each molecule of precursor, the mean absolute error was 1.57 eV (47% of the mean size) in rev-vdW-DF2, 1.59 (47%) in r²SCAN+rVV10, 1.94 (57%) in optB88-vdW and 1.76 (52%) in RPBE. Every one was too far uphill in every method, so the methods' spread doesn't show this error. VASP repeated three of them in all but RPBE, and was a further 0.05 to 0.36 eV uphill (2% to 13% of the error). In rev-vdW-DF2, 93 differences between them of over 0.3 eV (5.1 on average) were 15% off, and 95% had the right sign. So rev-vdW-DF2 missed our pass mark (0.5 eV and 15%). For 3 that burn two precursors' ligands, the mean absolute error was 5.53 eV (8.9% of the mean size) in rev-vdW-DF2, 4.46 (7.1%) in r²SCAN+rVV10, 5.67 (9.1%) in optB88-vdW and 4.88 (7.8%) in RPBE. So rev-vdW-DF2 missed our pass mark (the same).", "Against 15 barriers of small molecules on Ru, Rh, Ir and NiAl, derived from measurements (three are those of functionals that match molecular beams, one of them RPBE), the mean absolute error was 0.41 eV (46% of the mean size) in rev-vdW-DF2, 0.50 (55%) in r²SCAN+rVV10, 0.35 (39%) in optB88-vdW and 0.16 (18%) in RPBE. On average rev-vdW-DF2 put the 7 from the gas 0.56 eV (77%) too low, the 5 splittings on the surface 0.29 eV (31%) too low and the 3 recombinations 0.28 eV (22%) too high. In rev-vdW-DF2, 29 differences between them of over 0.2 eV (0.87 on average) were 58% off, and 86% had the right sign. So rev-vdW-DF2 missed our pass mark (0.2 eV and 25%, with differences under 50% off and 85% right in sign). RPBE met it. Trends between faces are barely tested. No measured case had a halogen, a precursor or a large ligand, or was on Mo or a silicide.", "Against 9 binding energies of H, O and small molecules on Ru, Rh and Ir, derived from measurements, the mean absolute error was 0.33 eV (29% of the mean size) in rev-vdW-DF2, 0.49 (43%) in r²SCAN+rVV10, 0.33 (29%) in optB88-vdW and 0.29 (25%) in RPBE. In rev-vdW-DF2, all of them were too strong. RPBE's error is mostly that of NH₃ and two alkanes, which it binds too weakly or not at all. In rev-vdW-DF2, 7 differences between them of over 0.2 eV (0.61 on average) were 25% off, and 100% had the right sign. So rev-vdW-DF2 missed our pass mark (0.2 eV and 25%, with differences under 50% off and 85% right in sign). Trends between faces are barely tested. No measured case had a halogen, a precursor or a large ligand, or was on Mo or a compound."], "this_network": {"fragments": 32, "steps": {"with a saddle": 37, "with no saddle on their lowest proposed path": 1, "with an estimated top": 5, "dropped, since a fragment of theirs falls apart by itself": 1}, "layers": 7}, "how_steps_are_given": "Each functional's list is the reaction energy and the barrier (electronic, in eV), and log10 of the rate constant per second at 200, 300 and 400 °C. All are for the bare face, and count from reactants that lie apart, so crowding changes them. A rate is the constant times each reactant's coverage, and a landing's is for one site at its dose's pressure. The bonds and the prefactor are rev-vdW-DF2's, and the prefactor goes with the electronic barrier at 300 °C. The lists of fastest steps rank only scissions, chosen transfers and desorption, and not additions or most other reverse steps, which may be faster.", "cycle": {"simulation": "rev-vdW-DF2's at 375 °C", "outcome": "self-limited growth, off the film's composition", "its last cycle's balance for each Mo atom, to two figures, without traces but with side reactions, which an endless supply of gas can make huge": "1.2 MoCl4(g) + 1.4 Si3H8(g) → MoSi2(s) + 0.19 MoCl3(g) + 0.1 SiH2Cl2(g) + 2 SiCl2(g) + 5.3 H2(g)", "route": "One closed route along that cycle's net flows, for one unit of MoSi2. Others run beside it, so its net reaction needn't be the balance.", "net": {"reaction": "MoCl4(g) + 4/3 Si3H8(g) → MoSi2(s) + 2 SiCl2(g) + 16/3 H2(g)", "electronic energy, and free energy at 200, 300 and 400 °C with each gas at 1 bar, in eV": {"rev-vdW-DF2": [-1.95, -4.74, -5.25, -5.77], "r²SCAN+rVV10": [-1.09, -3.87, -4.38, -4.9], "optB88-vdW": [-1.34, -4.12, -4.64, -5.15], "RPBE": [-1.14, -3.92, -4.44, -4.95]}, "agreement": "The functionals agree on the sign at 300 °C, where they differ by up to 0.87 eV, or 19% of its mean size.", "by_other_methods": {"about": "Enthalpy at 298 K, partly from measurement. The gases and the solid's free atoms are in each method, in Gaussians, with rev-vdW-DF2's vibrations. The atoms condense by their elements' measured enthalpies of sublimation (CRC Handbook, 2000), and a compound forms from its elements in rev-vdW-DF2. It has no spin–orbit coupling, whose lowering of a heavy atom would put deposition further downhill. No rate or simulation uses it. Against the tabulated enthalpies of 12 reductions of gaseous halides and oxides by H₂, the mean absolute error was 0.46 eV (20% of the mean size) in ωB97M-V, 0.55 (23%) in ωB97M(2) and 0.35 (15%) in CCSD(T). So ωB97M-V missed our pass mark (0.5 eV and 15%). On the 26 reactions by which the slabs' methods were checked, the mean absolute error was 0.72 eV (21% of the mean size) in ωB97M-V, 0.85 (25%) in ωB97M(2) and 0.32 (9.4%) in CCSD(T). On the 3 that burn ligands, the mean absolute error was 1.68 eV (2.7% of the mean size) in ωB97M-V, 1.68 (2.7%) in ωB97M(2) and 0.32 (2.1%) in CCSD(T) (on the 1 that gave a value). No scored case had Rh or Ir.", "enthalpy_at_25_°C_eV": {"CCSD(T)": -3.01, "ωB97M-V": -3.01, "ωB97M(2)": -2.67}}}, "doses": [{"dose": "MoCl4", "sum": "MoCl4(g) + 4 Si* → MoSi2(s) + 2 SiCl2(g)", "steps": [{"step": "MoCl4(g) → MoCl4*", "rev-vdW-DF2": [-3.63, 0.0, 3.7, 3.7, 3.6], "r²SCAN+rVV10": [-3.53, 0.0, 3.7, 3.7, 3.6], "optB88-vdW": [-3.48, 0.0, 3.7, 3.7, 3.6], "RPBE": [-1.77, 0.0, 3.7, 3.7, 3.6]}, {"step": "MoCl4* → MoCl3* + Cl*, with no saddle by assumption", "note": "Many starts of MoCl4* fell apart as they relaxed on the learned potential PET-MAD, so the simulation lets it split and rejoin with no saddle, beside any path that has one. DFT didn't test that.", "reaction_energy_eV": {"rev-vdW-DF2": -1.36, "r²SCAN+rVV10": -1.41, "optB88-vdW": -1.38, "RPBE": -1.33}}, {"step": "MoCl3* → MoCl2* + Cl*", "rev-vdW-DF2": [-0.23, 0.62, 5.7, 6.8, 7.6], "r²SCAN+rVV10": [-0.28, 0.63, 5.5, 6.7, 7.5], "optB88-vdW": [-0.21, 0.65, 5.3, 6.5, 7.4], "RPBE": [-0.06, 0.66, 5.2, 6.4, 7.3], "bonds_at_the_saddle": "Mo–Cl 3.94 Å", "log10_prefactor": 12.3}, {"step": "MoCl2* → MoCl* + Cl*", "rev-vdW-DF2": [0.26, 1.24, 0.5, 2.8, 4.4], "r²SCAN+rVV10": [0.31, 1.38, -1.1, 1.5, 3.3], "optB88-vdW": [0.2, 1.19, 1.0, 3.2, 4.7], "RPBE": [-0.13, 0.89, 4.2, 5.9, 7.0], "bonds_at_the_saddle": "Mo–Cl 3.25 Å", "log10_prefactor": 13.7}, {"step": "MoCl* → Mo* + Cl*", "rev-vdW-DF2": [0.59, 1.43, -3.2, -0.5, 1.4], "r²SCAN+rVV10": [0.63, 1.49, -3.7, -1.0, 1.0], "optB88-vdW": [0.61, 1.47, -3.5, -0.8, 1.1], "RPBE": [0.8, 1.59, -4.8, -1.8, 0.2], "bonds_at_the_saddle": "Mo–Cl 3.58 Å", "log10_prefactor": 12.1}, {"step": "Cl* + Si* → SiCl*", "times": "2", "rev-vdW-DF2": [0.14, 1.08, 1.7, 3.7, 5.1], "r²SCAN+rVV10": [0.13, 1.22, 0.1, 2.4, 4.0], "optB88-vdW": [0.09, 1.03, 2.2, 4.1, 5.4], "RPBE": [-0.01, 0.91, 3.4, 5.1, 6.3], "bonds_at_the_saddle": "Si–Cl 2.17 Å", "log10_prefactor": 13.1}, {"step": "SiCl* + Cl* → SiCl2*", "times": "2", "rev-vdW-DF2": [0.33, 1.11, 1.0, 3.1, 4.5], "r²SCAN+rVV10": [0.36, 1.24, -0.3, 1.9, 3.6], "optB88-vdW": [0.3, 1.1, 1.1, 3.2, 4.6], "RPBE": [0.22, 1.1, 1.1, 3.1, 4.6], "bonds_at_the_saddle": "Si–Cl 3.04 Å", "log10_prefactor": 12.8}, {"step": "SiCl2* → SiCl2(g)", "times": "2", "rev-vdW-DF2": [2.56, 2.56, -9.5, -5.0, -1.8], "r²SCAN+rVV10": [2.89, 2.89, -12.9, -7.8, -4.2], "optB88-vdW": [2.55, 2.55, -9.4, -4.9, -1.7], "RPBE": [1.82, 1.82, -1.6, 1.6, 3.8], "log10_prefactor": 17.6}, {"step": "Mo* → Mo(s)", "reaction_energy_eV": {"rev-vdW-DF2": -1.62, "r²SCAN+rVV10": -1.6, "optB88-vdW": -1.6, "RPBE": -1.41}}, {"step": "1/2 Mo(s) + Si* → 1/2 MoSi2(s)", "times": "2", "reaction_energy_eV": {"rev-vdW-DF2": -0.9, "r²SCAN+rVV10": -0.98, "optB88-vdW": -0.83, "RPBE": -0.88}}]}, {"dose": "Si3H8", "sum": "4/3 Si3H8(g) → 16/3 H2(g) + 4 Si*", "steps": [{"step": "Si3H8(g) → SiH2SiH2SiH2* + 2 H*", "times": "4/3", "note": "No minimum was found for Si3H8*, whose pieces stand for it.", "rev-vdW-DF2": [-3.7, 0.0, 4.9, 4.9, 4.8], "r²SCAN+rVV10": [-3.93, 0.0, 4.9, 4.9, 4.8], "optB88-vdW": [-3.52, 0.0, 4.9, 4.9, 4.8], "RPBE": [-2.33, 0.0, 4.9, 4.9, 4.8]}, {"step": "SiH2SiH2SiH2* → SiH2SiH2* + SiH2*", "times": "4/3", "rev-vdW-DF2": [0.22, 0.85, 3.9, 5.5, 6.5], "r²SCAN+rVV10": [0.21, 0.76, 4.9, 6.2, 7.2], "optB88-vdW": [0.24, 1.05, 1.7, 3.7, 5.0], "RPBE": [0.21, 0.92, 3.2, 4.9, 6.0], "bonds_at_the_saddle": "Si–Si 2.85 Å", "log10_prefactor": 12.9}, {"step": "SiH2SiH2* → 2 SiH2*", "times": "4/3", "rev-vdW-DF2": [-0.08, 0.25, 10.2, 10.6, 10.9], "r²SCAN+rVV10": [-0.02, 0.22, 10.5, 10.8, 11.1], "optB88-vdW": [-0.13, 0.37, 8.9, 9.5, 9.9], "RPBE": [-0.04, 0.36, 9.0, 9.6, 10.0], "bonds_at_the_saddle": "Si–Si 2.94 Å", "log10_prefactor": 12.8}, {"step": "SiH2* → SiH* + H*", "times": "4", "rev-vdW-DF2": [-0.3, 0.32, 9.5, 10.0, 10.4], "r²SCAN+rVV10": [-0.38, 0.19, 10.9, 11.2, 11.4], "optB88-vdW": [-0.24, 0.39, 8.8, 9.4, 9.9], "RPBE": [-0.25, 0.24, 10.3, 10.7, 10.9], "bonds_at_the_saddle": "Si–H 1.88 Å", "log10_prefactor": 12.8}, {"step": "SiH* → Si* + H*", "times": "4", "rev-vdW-DF2": [0.0, 0.35, 9.8, 10.4, 10.8], "r²SCAN+rVV10": [0.0, 0.4, 9.2, 9.9, 10.4], "optB88-vdW": [0.08, 0.36, 9.7, 10.3, 10.7], "RPBE": [-0.04, 0.26, 10.7, 11.2, 11.5], "bonds_at_the_saddle": "Si–H 2.01 Å", "log10_prefactor": 13.5}, {"step": "2 H* → H2*", "times": "16/3", "note": "Its top is the highest of several saddles.", "rev-vdW-DF2": [1.01, 1.18, 2.1, 4.3, 6.0], "r²SCAN+rVV10": [1.17, 1.29, 0.9, 3.4, 5.2], "optB88-vdW": [0.96, 1.14, 2.5, 4.7, 6.3], "RPBE": [0.86, 1.11, 2.8, 5.0, 6.5], "bonds_at_the_saddle": "H–H 0.76 Å", "log10_prefactor": 14.8}, {"step": "H2* → H2(g)", "times": "16/3", "rev-vdW-DF2": [0.06, 0.06, 11.4, 11.4, 11.3], "r²SCAN+rVV10": [0.05, 0.05, 11.5, 11.4, 11.4], "optB88-vdW": [0.07, 0.07, 11.3, 11.2, 11.2], "RPBE": [-0.01, 0.0, 12.2, 12.0, 11.8], "log10_prefactor": 11.9}]}]}, "competing_reactions": {"fastest_steps_of_each_reactant_and_ligand": {"MoCl4*": [{"step": "MoCl4* → MoCl3* + Cl*", "rev-vdW-DF2": [-1.36, 0.02, 12.4, 12.5, 12.5], "r²SCAN+rVV10": [-1.41, 0.02, 12.4, 12.5, 12.5], "optB88-vdW": [-1.38, 0.01, 12.6, 12.6, 12.6], "RPBE": [-1.33, 0.01, 12.6, 12.6, 12.7], "bonds_at_the_saddle": "Mo–Cl 2.82 Å", "log10_prefactor": 12.7}, {"step": "MoCl4* + Si* → MoCl3* + SiCl*", "rev-vdW-DF2": [-1.21, 0.79, 5.0, 6.5, 7.5], "r²SCAN+rVV10": [-1.28, 0.94, 3.4, 5.1, 6.4], "optB88-vdW": [-1.3, 0.62, 6.8, 7.9, 8.7], "RPBE": [-1.35, 0.74, 5.5, 6.9, 7.9], "bonds_at_the_saddle": "Mo–Cl 2.60 Å, Cl–Si 2.46 Å", "log10_prefactor": 13.4}, {"step": "MoCl4* + SiH3* → MoCl3* + SiH3Cl*", "rev-vdW-DF2": [-0.49, 1.38, -1.2, 1.3, 3.1], "r²SCAN+rVV10": [-0.57, 1.35, -0.9, 1.6, 3.3], "optB88-vdW": [-0.44, 1.35, -0.9, 1.6, 3.3], "RPBE": [-0.62, 1.28, -0.1, 2.2, 3.8], "bonds_at_the_saddle": "Mo–Cl 2.53 Å, Cl–Si 2.51 Å", "log10_prefactor": 13.5}, {"step": "MoCl4* → MoCl4(g)", "rev-vdW-DF2": [3.63, 3.63, -19.1, -12.5, -7.9], "r²SCAN+rVV10": [3.53, 3.53, -18.0, -11.6, -7.2], "optB88-vdW": [3.48, 3.48, -17.5, -11.2, -6.8], "RPBE": [1.77, 1.77, 0.8, 3.9, 6.0], "log10_prefactor": 19.4}]}, "the_precursor_alone": {"about": "One dose and purge of the precursor on the clean face at 400 °C, in rev-vdW-DF2's simulation.", "gases_given_off_less_taken_up_per_nm2": {"MoCl4(g)": -4.2, "MoCl3(g)": 1.1, "SiCl2(g)": 0.72, "SiCl4(g)": 0.0061}, "left_on_each_nm2": {"MoCl3*": 3.0, "SiCl2*": 1.3, "Cl*": 0.086}, "doubt": "For its gases to leave at 400 °C, the model's crowding has to weaken their binding: MoCl3's by at least 2.2 eV. On a real face they may stay, or react in another way.", "one_of_its_routes": "3/8 Mo5Si3(s) + MoCl4(g) → 5/8 Mo3Si(s) + MoCl3* + 1/2 SiCl2*", "steps": [{"step": "MoCl4(g) → MoCl4*", "values": "as above"}, {"step": "MoCl4* → MoCl3* + Cl*, with no saddle by assumption", "values": "as above"}, {"step": "3/4 Mo5Si3(s) → 5/4 Mo3Si(s) + Si*", "times": "1/2", "reaction_energy_eV": {"rev-vdW-DF2": 0.93, "r²SCAN+rVV10": 1.01, "optB88-vdW": 0.9, "RPBE": 0.94}}, {"step": "Cl* + Si* → SiCl*", "times": "1/2", "values": "as above"}, {"step": "SiCl* + Cl* → SiCl2*", "times": "1/2", "values": "as above"}]}, "by_thermodynamics": {"about": "Each reactant's most favourable overall reaction by itself or with the film, whatever its rate, among the calculated solids and this network's gases, by rev-vdW-DF2's free energy at 300 °C.", "MoCl4": {"reaction": "Mo5Si3(s) + MoCl4(g) → 2 Mo3Si(s) + SiCl4(g)", "electronic energy, and free energy at 200, 300 and 400 °C with each gas at 1 bar, in eV": {"rev-vdW-DF2": [-1.92, -1.68, -1.63, -1.58], "r²SCAN+rVV10": [-1.75, -1.51, -1.46, -1.41], "optB88-vdW": [-1.85, -1.61, -1.56, -1.51], "RPBE": [-1.47, -1.22, -1.18, -1.13]}, "agreement": "The functionals agree on the sign at 300 °C, where they differ by up to 0.45 eV, or 31% of its mean size."}, "Si3H8": {"reaction": "3/7 Mo5Si3(s) + Si3H8(g) → 15/7 MoSi2(s) + 4 H2(g)", "electronic energy, and free energy at 200, 300 and 400 °C with each gas at 1 bar, in eV": {"rev-vdW-DF2": [-2.48, -3.83, -4.08, -4.33], "r²SCAN+rVV10": [-2.49, -3.85, -4.09, -4.35], "optB88-vdW": [-1.86, -3.22, -3.46, -3.72], "RPBE": [-1.88, -3.23, -3.48, -3.73]}, "agreement": "The functionals agree on the sign at 300 °C, where they differ by up to 0.63 eV, or 17% of its mean size."}}, "decomposition_in_the_gas": {"method": "Single points in Gaussian bases in our DFT code, on PBE0-D3(BJ) structures, for the single steps that a search with the learned potential OrbMol-v2 found likeliest. Saddles have transition-state theory's rates, and bonds that break without one a ceiling, from rejoining at every collision. The rates are for 10 Pa of the vapour in 100 Pa of N2, and are forward ones alone, so less is lost where the products rejoin. Surfaces, chains and routes of several steps aren't counted, and can be far faster. Against 5 measured rates of silanes' and aluminium alkyls' eliminations at high pressure, the rates were off by a mean factor of 18.1 in ωB97M-V, 19.8 in PBE0-D3(BJ) and 86.0 in r²SCAN-D4. As free-energy barriers, in ωB97M-V, 8 differences between them of over 0.2 eV (0.68 on average) were 29% off, and 100% had the right sign. So ωB97M-V missed our pass mark (tenfold, with differences under 50% off and 85% right in sign). No transition metal's rate was checked, nor the slowing at low pressure. These rates aren't in the simulation.", "MoCl4": {"fastest_at_400_°C": "MoCl4 → MoCl3 + Cl", "log10 of a ceiling on the calculated channels' forward rate per second at 200, 300 and 400 °C": {"ωB97M-V": [-19.1, -13.3, -9.4], "PBE0-D3(BJ)": [-20.2, -14.2, -10.2], "r²SCAN-D4": [-22.6, -16.1, -11.7], "ωB97M(2)": [-20.0, -14.1, -10.0], "CCSD(T)": [-18.8, -13.1, -9.2]}}, "Si3H8": {"fastest_at_400_°C": "Si3H8 → SiH3SiH + SiH4", "log10 of a ceiling on the calculated channels' forward rate per second at 200, 300 and 400 °C": {"ωB97M-V": [-6.4, -2.3, 0.6], "PBE0-D3(BJ)": [-8.8, -4.2, -1.2], "r²SCAN-D4": [-8.9, -4.2, -1.1], "ωB97M(2)": [-6.9, -2.7, 0.2], "CCSD(T)": [-7.0, -2.7, 0.2]}}}}, "simulated_growth": {"about": "Simulated every 25 °C. Growth is the metal's atoms a nm² in the last cycle, and counts from 0.15. It's unlimited, as in chemical vapour deposition, if it's over 30 or if a dose of the precursor by itself still deposits over a quarter as much after 200 to 1,900 s of it, on the shared steps, which lack any traps or routes that this cycle's add. That deposit may then still be changing, by tenfold or more. What one reactant deposits otherwise is named at about that share, and etching is a net loss of the metal. Such rates assume an endless supply of gas. Self-limited growth needn't be saturated, since the cycle may clear the residues that stop a reactant by itself. A window is where growth is self-limited, the metal's share of the deposit is within 9 at.% of the film's, the precursor doesn't go on depositing with its residues, and no foreign solid is named. One is named only if it's favoured at the end of every dose (in unlimited growth, of the precursor's), among the elements and the incomplete set of compounds, nearly all binary, that were calculated. The face also has to hold over one atom a nm² of each of its foreign elements, even if only in whole ligands, so a solid may be favoured within a window too. Of several, the one that gains most for each of its atoms is named, though another may be more stable. Where the cycles swing, and no solid passes that test in all of them, one that passes it in over half of them is named. All four functionals put every checked deposition from a halide, a carbonyl or RuO4 too far uphill, by about half of its enthalpy's mean size, so a lack of growth, or etching, may be false even where they agree.", "doubt": "MoCl3 leaves as fast as its vapour pressure in the model allows at 350 to 400 °C in rev-vdW-DF2; 350 to 425 °C in r²SCAN+rVV10; 375 to 425 °C in optB88-vdW. That rate is an upper bound, and the pressure can be several powers of ten off, so any etching, onset or end of growth there is unsure. At 275 °C in RPBE the cycles don't settle, but swing, and their mean is given. Such swings need the model's uniform layer, and may not be real.", "rev-vdW-DF2": {"outcomes": {"50 to 300 °C": "no growth of Mo5Si3", "325 to 400 °C": "self-limited growth, off the film's composition", "425 to 650 °C": "self-limited growth, off the film's composition; a dose converts or removes nearly all of the main solid within reach, so the amounts may depend on that assumed depth"}, "°C": [100, 150, 200, 250, 300, 350, 400], "Mo in a cycle": [0, 0, 0, 0, 0.044, 4.3, 6.3], "Si in a cycle": [0, 0, 0, 0, 0.087, 8.6, 12], "Mo from the precursor alone": [0, 0, 0, 0, 0.0057, 0, 0], "at_300_°C_where_the_cycles_give_no_growth": {"left_on_each_nm2": {"Si*": 18, "MoCl3*": 2.9, "MoCl2*": 0.11}, "most_limiting_step": "MoCl* → Mo* + Cl*, in the dose and purge of MoCl4. Its barrier on the bare face is 1.43 eV. Made ten times faster both ways, it raises the growth a few cycles later from 0.044 to 0.28, the most of 12 tried that pile up no residue. Over the last 20 of 200 more cycles the mean growth is 0.28 with that haste, and 0.044 without. It makes a bare adatom, which real growth may not need."}}, "r²SCAN+rVV10": {"outcomes": {"50 to 350 °C": "no growth of Mo5Si3", "375 to 475 °C": "self-limited growth, off the film's composition", "500 to 650 °C": "self-limited growth, off the film's composition; a dose converts or removes nearly all of the main solid within reach, so the amounts may depend on that assumed depth"}, "°C": [100, 150, 200, 250, 300, 350, 400], "Mo in a cycle": [0, 0, 0, 0, 0, 0.049, 1.5], "Si in a cycle": [0, 0, 0, 0, 0, 0.098, 3.0], "Mo from the precursor alone": [0, 0, 0, 0, 0, 0, 0], "at_350_°C_where_the_cycles_give_no_growth": {"left_on_each_nm2": {"Si*": 18, "MoCl3*": 2.9, "MoCl2*": 0.14, "Cl*": 0.058}, "most_limiting_step": "MoCl* → Mo* + Cl*, in the dose and purge of MoCl4. Its barrier on the bare face is 1.49 eV. Made ten times faster both ways, it raises the growth a few cycles later from 0.049 to 0.32, the most of 12 tried that pile up no residue. Over the last 20 of 200 more cycles the mean growth is 0.32 with that haste, and 0.049 without. It makes a bare adatom, which real growth may not need."}}, "optB88-vdW": {"outcomes": {"50 to 75 °C": "no growth of Mo5Si3, with solid MoCl2 favoured", "100 to 300 °C": "no growth of Mo5Si3", "325 to 375 °C": "self-limited growth, off the film's composition", "400 to 650 °C": "self-limited growth, off the film's composition; a dose converts or removes nearly all of the main solid within reach, so the amounts may depend on that assumed depth"}, "°C": [100, 150, 200, 250, 300, 350, 400], "Mo in a cycle": [0, 0, 0, 0, 0.066, 1.7, 10], "Si in a cycle": [0, 0, 0, 0.0067, 0.13, 3.5, 21], "Mo from the precursor alone": [0, 0, 0, 0, 0, 0, 0], "at_300_°C_where_the_cycles_give_no_growth": {"left_on_each_nm2": {"Si*": 18, "MoCl3*": 2.9, "MoCl2*": 0.084}, "most_limiting_step": "MoCl* → Mo* + Cl*, in the dose and purge of MoCl4. Its barrier on the bare face is 1.47 eV. Made ten times faster both ways, it raises the growth a few cycles later from 0.066 to 0.21, the most of 11 tried that pile up no residue. Over the last 20 of 200 more cycles the mean growth is 0.21 with that haste, and 0.066 without. It makes a bare adatom, which real growth may not need."}}, "RPBE": {"outcomes": {"50 to 250 °C": "no growth of Mo5Si3", "275 to 300 °C": "self-limited growth, off the film's composition", "325 to 525 °C": "self-limited growth, off the film's composition; a dose converts or removes nearly all of the main solid within reach, so the amounts may depend on that assumed depth", "550 to 650 °C": "etching; a dose converts or removes nearly all of the main solid within reach, so the amounts may depend on that assumed depth"}, "°C": [100, 150, 200, 250, 300, 350, 400], "Mo in a cycle": [0, 0, 0, 0.018, 1.2, 2.8, 3.1], "Si in a cycle": [0, 0, 0, 0.035, 2.3, 5.5, 6.2], "Mo from the precursor alone": [0, 0, 0, 0, 0, 0, -0.093], "where_the_layer_swings_from_cycle_to_cycle_so_that_the_last_ones'_mean_is_given": "275 °C", "at_250_°C_where_the_cycles_give_no_growth": {"left_on_each_nm2": {"Si*": 14, "MoCl3*": 1.9, "MoCl*": 1.4, "Cl*": 0.37}, "most_limiting_step": "MoCl* → Mo* + Cl*, in the dose and purge of Si3H8. Its barrier on the bare face is 1.59 eV. Made ten times faster both ways, it raises the growth a few cycles later from 0.018 to 0.2, the most of 14 tried that pile up no residue. Over the last 20 of 200 more cycles the mean growth is 0.2 with that haste, and 0.018 without. It makes a bare adatom, which real growth may not need."}}, "rev-vdW-DF2, if every adsorbate crowds every other": {"50 to 75 °C": "no growth of Mo5Si3, with solid MoCl2 favoured", "100 to 250 °C": "no growth of Mo5Si3", "275 to 550 °C": "self-limited growth, off the film's composition", "575 to 650 °C": "self-limited growth, off the film's composition; a dose converts or removes nearly all of the main solid within reach, so the amounts may depend on that assumed depth"}, "rev-vdW-DF2, if a metal atom can join or leave the film with one halogen, as at a kink": {"50 to 200 °C": "no growth of Mo5Si3", "225 to 375 °C": "self-limited growth, off the film's composition", "400 to 650 °C": "self-limited growth, off the film's composition; a dose converts or removes nearly all of the main solid within reach, so the amounts may depend on that assumed depth"}}, "one_simulated_cycle": {"about": "Cycle 4 of rev-vdW-DF2's simulation at 375 °C, on each nm². Only the largest amounts are given.", "doses": [{"dose": "MoCl4", "gases_given_off_less_taken_up": {"SiCl2(g)": 6.9, "MoCl4(g)": -6.2, "MoCl3(g)": 0.99}, "left_after_its_purge": {"MoCl3*": 3.0, "SiCl2*": 2.9, "SiCl*": 0.085}, "change_in_solids": {"MoSi2(s)": 2.5, "Mo5Si3(s)": 0.38}}, {"dose": "Si3H8", "gases_given_off_less_taken_up": {"H2(g)": 28, "Si3H8(g)": -7.0, "SiCl2(g)": 3.4, "SiH2Cl2(g)": 0.52, "SiH3Cl(g)": 0.027}, "left_after_its_purge": {"Si*": 16, "MoCl3*": 1.7, "Cl*": 0.79, "MoCl2*": 0.55}, "change_in_solids": {"MoSi2(s)": 2.6, "Mo5Si3(s)": -0.38}}]}, "simulated_window_up_to_400_°C": {"rev-vdW-DF2": "none", "r²SCAN+rVV10": "none", "optB88-vdW": "none", "RPBE": "none", "agreement": "No functional has one.", "rev-vdW-DF2, if every adsorbate crowds every other": "none", "rev-vdW-DF2, if a metal atom can join or leave the film with one halogen, as at a kink": "none", "self-limited growth, without the window's other conditions": {"rev-vdW-DF2": "325 to 400 °C", "r²SCAN+rVV10": "375 to 400 °C", "optB88-vdW": "325 to 400 °C", "RPBE": "275 to 400 °C"}}}